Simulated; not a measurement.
{"formula": "NaNi2(SeO4)2(OH)·H2O", "space_group": "Cm", "property": "Bader charges", "method": {"name": "r²SCAN+U (U = 2.4 eV on Ni), with Bader's analysis of the density", "program": "our DFT code", "known_error": "In our tests on over 100 crystals, our DFT code's and VASP's mean charges of an element differed by 0.01 e in the median, and by about 0.3 e at most, in perchlorates, where our DFT code's match a calculation with all the electrons."}, "notes": ["Sites are numbered by element in the order of the structure's list, and are given only where an element's atoms differ by 0.05 e or more.", "A Bader charge is not an oxidation state: in a salt it's usually smaller, and in an alloy it also counts how the atoms share the space.", "Our own script averages the atoms' charges, and gives any maximum of the density on a bond between two like atoms of a non-metal or metalloid to those atoms.", "The remaining notes are on the crystal's structure and ground state.", "In our tests on oxides of divalent Mn or Ni, the gap in r²SCAN with a U was mostly too narrow, by up to 1.8 eV.", "r²SCAN+U can choose the wrong magnetic order, or give one to a crystal that really has none."], "values": {"mean_charges_e": {"Na": 0.91, "Ni": 1.4, "H": 0.65, "Se": 2.97, "O": -1.16}, "charges_of_unlike_sites_e": {"O1": -1.24, "O2": -1.12, "O3": -1.17, "O4": -1.17, "O5": -1.13, "O6": -1.26, "O7": -1.13, "O8": -1.13}, "mean_basin_volumes_Å3": {"Na": 8.8, "Ni": 8.9, "H": 1.4, "Se": 8.1, "O": 14.2}}, "structure": {"cell": {"a": 8.864, "b": 6.255, "c": 7.509, "beta": 114.67}, "sites": [["Na", "2a", -0.0011, 0, -0.0007], ["Ni", "4b", 0.248, 0.248, 0.5013], ["H", "2a", 0.1837, 0, 0.7212], ["H", "2a", 0.8109, 0, 0.2739], ["H", "2a", 0.9849, 0, 0.4896], ["Se", "2a", 0.4129, 0, 0.2082], ["Se", "2a", 0.5852, 0, 0.7924], ["O", "2a", 0.1484, 0, 0.58], ["O", "2a", 0.2664, 0, 0.9889], ["O", "2a", 0.3189, 0, 0.3624], ["O", "2a", 0.6806, 0, 0.6397], ["O", "2a", 0.7316, 0, 0.0122], ["O", "2a", 0.8471, 0, 0.4161], ["O", "4b", 0.0295, 0.2835, 0.2497], ["O", "4b", 0.4689, 0.2167, 0.7506]], "relaxed_in": "r²SCAN+U (U = 2.4 eV on Ni)", "starting_structure": "a calculated one from the Materials Project"}, "ground_state": {"method": "r²SCAN+U", "program": "our DFT code", "energy_above_hull_meV_per_atom": 0, "magnetic_order": "antiferromagnetic"}, "run_times": {"this_property": ["Our DFT code, r²SCAN+U single point with Bader charges (36 atoms, 150 k-points, spin-polarised): 2.6 min on 16 vCPUs (AMD EPYC)."]}}